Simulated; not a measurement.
{"formula": "Li(NH3)BH4", "space_group": "Pnma", "property": "point defect", "of": {"defect": "S on N's site"}, "method": {"name": "r²SCAN+rVV10 supercell at one k-point, searched from several starting structures in PBEsol, corrected for its size, and set against HSE06's band edges", "program": "VASP 6.6.1, with our DFT code for the band edges and the permittivity, and pydefect 0.10.1 for the correction", "known_error": "Twenty donors' levels were 0.15 eV from measured ones on average, but the seven deeper than 0.1 eV were 0.4 off and the worst 1.4; formation energies were 0.5 eV off for Schottky and Frenkel pairs, nearly all in halides, and a like calculation of neutral oxygen vacancies was 0.8 eV off."}, "notes": ["Charges from +1 to −1 were calculated, in a supercell of 160 atoms whose images lie 10.5 Å apart. There, at one mean-value k-point, away from Γ, VASP relaxed twelve defect structures with PBEsol, and then, with r²SCAN+rVV10, the best at each charge that the defect held. A relaxation stops, often at its first step in the second functional, once it is predicted to gain under 4 meV more in the first or 8 meV in the second, and that gain is counted. One that runs out of steps may have up to 50 meV left. The size correction (after Kumagai and Oba) uses a static permittivity of 3.2 to 8.5 by axis.", "The remaining notes are on the crystal's structure and ground state.", "The gap in r²SCAN+rVV10 is typically 20 to 30% too narrow, by our tests."], "structure": {"cell": {"a": 5.673, "b": 4.392, "c": 14.001}, "sites": [["Li", "4c", 0.1235, 0.25, 0.0737], ["B", "4c", 0.0785, 0.25, 0.8998], ["N", "4c", 0.4235, 0.25, 0.15], ["H", "4c", 0.2629, 0.25, 0.9454], ["H", "4c", 0.3876, 0.25, 0.2212], ["H", "4c", 0.408, 0.25, 0.5459], ["H", "8d", 0.0291, 0.0666, 0.3616], ["H", "8d", 0.0714, 0.0261, 0.8487]], "relaxed_in": "r²SCAN+rVV10", "starting_structure": "a calculated one from the Materials Project"}, "values": {"host_band_gap_eV": 7.38, "stable_charges": [1, -1], "transition_levels": [{"charges": "+1/-1", "above_valence_band_eV": 3.81, "below_conduction_band_eV": 3.57}], "formation_energy_with_fermi_level_at_valence_band_top_eV": {"+1": -0.18, "0": 4.25, "-1": 7.43}, "formation_energy_with_fermi_level_in_mid_gap_eV": 3.51, "growth_for_these_energies": {"chemical_potentials_from_elements_at_0_K_eV": {"S": -2.67, "N": -1.61}, "in_equilibrium_with": ["solid BN from the Materials Project", "solid LiH from the Materials Project", "solid Li₂S from the Materials Project", "solid LiBH₄ from the Materials Project"]}}, "ground_state": {"method": "r²SCAN+rVV10", "program": "our DFT code", "energy_above_hull_meV_per_atom": 0, "magnetic_order": "none"}, "notes_on_the_results": {"notes": ["Aligned by the mean electrostatic potential, HSE06's valence-band top lies 0.70 eV below r²SCAN+rVV10's, and its conduction-band bottom 0.40 eV above r²SCAN+rVV10's, whose gap is 6.28 eV with the supercell's settings. Unless it is said below, a deep level stays put while those edges move, so its depth changes by that edge's shift.", "The level (+1/−1) takes more than one electron at once (negative U), and there the charge 0 lies 0.62 eV higher.", "At a charge of +1, it has 2 H at 1.35 Å, where N had 3 H at 1.02 Å (of which 2 H are now 3.13 Å away), and lies 2.1 Å off the site, and 3 H atoms have moved 1.2 to 1.6 Å off their sites. At a charge of −1, it has 1 H at 1.34 Å, where N had 3 H at 1.02 Å (of which 2 H are now 2.64 to 3.39 Å away), and lies 0.5 Å off the site, and one H atom has moved 3.2 Å away from the defect's site.", "By these energies the crystal can't form from H₂ and N₂ at 1000 K and 1 bar (−0.71 eV for H and −1.03 eV for N), so the growth that needs the least of those gases is taken, whether or not it is the best.", "With the Fermi level less than 0.18 eV above the valence-band top its energy is below zero, so it would form until it had pushed the Fermi level back. The supercell's shape and volume were held, and the strain around this S reaches its images, so the formation energies may be too high or too low.", "At a charge of +1 it has moved so far that it is really an interstitial beside a vacancy. Only the nearest neighbours are listed, so longer bonds may be left out. HSE06 often makes so wide a gap too narrow, by a few tenths of an eV or, in the widest, by over 2 eV, so levels may lie further from one edge or both than is given, and one just inside the true gap may be missed. The edges' error also passes into the formation energies of charged states, and of those with a shallow or localised carrier."]}, "run_times": {"this_property": ["Our DFT code, r²SCAN single point (40 atoms, 24 k-points): 7 s on 4 vCPUs (Intel Xeon 6975P-C).", "Our DFT code, r²SCAN single point (40 atoms, 112 k-points): 5 s on 16 vCPUs (AMD EPYC).", "Our DFT code, r²SCAN single point with band energies, 3 runs (40 atoms): from 12 s (64 k-points, bands at 4 k-points) to 17 s (24 k-points, bands at 78 k-points) on 4 vCPUs, summing to 42 s.", "Our DFT code, HSE06 single point (40 atoms, 18 k-points): 31 s on 16 vCPUs (AMD EPYC).", "Our DFT code, r²SCAN DFPT Γ-point phonons, permittivity and Born charges with their ground state (40 atoms, 24 k-points, further k-points of its own for the field's response): 2.1 min on 4 vCPUs (Intel Xeon Platinum 8488C).", "pydefect, finite-size charge corrections, 10 runs: 2 to 4 s each on 4 vCPUs (AMD EPYC), summing to 30 s.", "Its runs, timed or not, include those on the perfect crystal, and any on an element, but not those behind its hull of competing phases."]}}